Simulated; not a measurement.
{"formula": "CuFeSe2", "space_group": "P-42m", "property": "the band gap in LAK, TASK, mTASK or HLE17, semilocal stand-ins for a hybrid", "method": {"name": "a meta-GGA made for gaps, starting from the crystal as relaxed in r²SCAN", "program": "VASP 6.6.1", "settings": {"functional": "mTASK"}, "run_in": "mTASK", "in_general": "Each meta-GGA is self-consistent on the ground state's structure and magnetic order, without spin–orbit coupling. In our tests against measured gaps, mean errors for s–p semiconductors and wide-gap insulators were: TASK +0.1 and −0.5 eV, mTASK +0.4 and +0.5, LAK −0.2 and −2.4, HLE17 −0.3 and −1.7, and r²SCAN −0.6 and −2.5. All were low for oxides with empty d shells, and TASK averaged −0.7 in oxides and fluorides. VASP gives the levels, and our own scripts find the band edges. Any check in GPAW calls Libxc through a wrapper of our own for LAK and HLE17, and makes some of its PAW files afresh.", "caveats": ["X-rays barely tell Cu from Fe. Here Fe is on two sites in equal numbers, as Mössbauer spectra show. The structure was published in P-42c, but lies within 0.1 Å of one in P-42m with half the cell."]}, "structure": {"cell": {"a": 5.54, "c": 5.595}, "sites": [["Cu", "2e", 0.5, 0, 0], ["Fe", "1a", 0, 0, 0], ["Fe", "1c", 0, 0, 0.5], ["Se", "4n", 0.2474, 0.2474, 0.2536]], "relaxed_in": "r²SCAN", "starting_structure": "a guess, made by exchanging Cu and Fe in an entry of the Crystallography Open Database"}, "values": {"band_gap_in_mTASK_in_eV": 1.13, "excess_of_the_least_direct_gap_over_the_band_gap_in_mTASK_in_eV": 0.05}, "notes_on_the_results": {"notes": ["Band gap in mTASK, by VASP, on the structure and in the magnetic order that r²SCAN gave: 1.13 eV, indirect. The least direct gap is 1.18 eV. That is in the zone of the magnetic cell, which is twice as large as the crystal's primitive cell and folds its bands.", "Band gap in r²SCAN itself, by our DFT code in the ground state: 0.58 eV, indirect.", "Moments within atomic spheres in mTASK: Fe 3.56 to 3.67 μB (r²SCAN has 3.18 to 3.29)."]}, "run_times": {"this_calculation": ["VASP, mTASK ground state and band-edge search, including its r²SCAN start (16 atoms, 64 k-points, spin-polarised): 1.8 h on 16 vCPUs (AMD EPYC)."]}}